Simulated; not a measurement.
{"formula": "Cs2LaGdO4", "space_group": "P-3m1", "property": "band gap", "method": {"name": "HSE06, without phonons or spin–orbit coupling", "program": "dft", "known_error": "In our tests on crystals other than halides to which it gave 4 to 6 eV, HSE06 missed 14 measured band gaps by 0.4 eV on average, nearly always too narrow, and 28 edges of absorption by as much, either way."}, "notes": ["Whether the gap is direct is judged in the zone of the magnetic cell, which is twice as large as the crystal's primitive cell and folds its bands.", "HSE06 with spin–orbit coupling isn't set up here for magnets.", "The remaining notes are on the crystal's structure and ground state.", "r²SCAN can choose the wrong magnetic order, or give one to a crystal that really has none."], "structure": {"cell": {"a": 3.678, "c": 13.742}, "sites": [["Cs", "2d", "1/3", "2/3", 0.2538], ["La", "1a", 0, 0, 0], ["Gd", "1b", 0, 0, 0.5], ["O", "2d", "1/3", "2/3", 0.5808], ["O", "2d", "1/3", "2/3", 0.9114]], "relaxed_in": "r²SCAN", "starting_structure": "a calculated one from the Open Quantum Materials Database"}, "values": {"band_gap_eV": 4.25, "gap_type": "direct", "least_direct_gap_eV": 4.25, "band_gap_with_spin_orbit_eV": null}, "ground_state": {"method": "r²SCAN", "program": "dft", "energy_above_hull_meV_per_atom": 16, "band_gap_eV": 3.28, "magnetic_order": "antiferromagnetic"}, "run_times": {"this_property": ["HSE06 single point with band energies (16 atoms, 15 k-points, bands at 7 k-points, spin-polarised): 38 s on 16 vCPUs (AMD EPYC)."]}}